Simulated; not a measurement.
{"material": "amorphous Si₈₄Al₁₀P₆ oxide", "nominal_atomic_percent": {"Al": 3.36, "O": 66.44, "P": 2.01, "Si": 28.19}, "how_its_cells_were_made": "The learned potential PET-MAD-S 1.6 cooled 6 melts of about 100 atoms (starting temperature 4300 to 4500 K) at 95 to 99 K/ps, with its pressure corrected to DFT's, to 45% of their starting temperature, and then to 300 K in a few ps. VASP, in r²SCAN+rVV10 without spin, then relaxed each glass's atoms and volume at 0 K. Springs kept the hot anions from pairing. So fast a quench leaves more disorder than a real glass has, and the composition may really crystallise or unmix.", "cell": "Number 6 of 6. One cell's values scatter about the glass's.", "atoms_in_the_cell": {"Al": 2, "O": 66, "P": 2, "Si": 29}, "structure": {"method": "A learned potential's quench, last relaxed in r²SCAN+rVV10 by our DFT code.", "cubic_cell_side_angstrom": 11.516, "positions_angstrom": {"Al": [[7.83, 1.29, 1.27], [3.21, 0.37, 7.07]], "O": [[10.27, 4.85, 4.61], [0.69, 4.6, 6.36], [0.64, 10.24, 9.41], [7.97, 4.33, 3.42], [6.57, 9.81, 4.07], [2.28, 8.58, 5.42], [9.19, 4.01, 11.31], [0.98, 1.28, 9.77], [9.38, 7.97, 7.64], [8.94, 8.93, 2.98], [0.73, 3.83, 9.0], [0.92, 8.0, 10.82], [8.43, 0.22, 4.22], [7.0, 4.88, 1.03], [7.76, 7.66, 1.01], [1.54, 0.17, 7.38], [6.92, 7.28, 3.45], [0.94, 1.45, 3.3], [9.13, 10.09, 6.16], [5.31, 8.27, 9.38], [4.51, 1.26, 10.93], [3.49, 0.68, 3.42], [3.02, 5.64, 2.15], [10.57, 0.52, 8.28], [3.71, 6.54, 8.42], [2.83, 8.77, 9.32], [7.23, 9.61, 7.94], [7.2, 11.37, 2.01], [10.88, 0.34, 5.18], [7.78, 6.08, 10.39], [11.0, 8.88, 1.31], [0.58, 6.49, 1.38], [4.24, 3.53, 0.92], [6.92, 3.6, 10.15], [2.59, 3.08, 10.57], [8.61, 2.17, 9.02], [2.56, 1.52, 1.17], [1.47, 10.55, 4.01], [10.58, 5.66, 8.14], [4.86, 8.14, 4.9], [1.1, 5.86, 3.96], [3.83, 1.54, 5.95], [10.36, 3.08, 7.41], [10.36, 4.04, 2.13], [5.89, 0.68, 4.35], [0.48, 7.93, 8.22], [2.9, 3.24, 3.15], [0.07, 3.05, 11.49], [5.98, 10.68, 10.04], [7.47, 1.29, 11.05], [2.12, 8.04, 2.89], [9.98, 7.2, 11.16], [8.76, 1.17, 6.58], [11.35, 8.64, 3.94], [9.51, 1.76, 1.18], [3.94, 10.65, 5.63], [5.32, 4.48, 3.03], [4.05, 0.14, 8.53], [10.73, 10.94, 2.78], [4.17, 8.82, 7.31], [6.81, 2.47, 2.0], [7.39, 8.08, 5.88], [6.2, 1.56, 8.95], [9.36, 6.4, 2.67], [7.81, 8.7, 10.23], [11.17, 6.94, 5.94]], "P": [[3.98, 7.95, 8.61], [7.32, 2.14, 9.83]], "Si": [[0.24, 0.1, 3.83], [0.59, 0.16, 8.67], [8.23, 7.54, 2.53], [11.38, 4.3, 7.74], [3.87, 4.26, 2.33], [6.44, 8.32, 4.59], [7.74, 4.66, 11.14], [8.37, 7.43, 11.06], [7.01, 11.28, 3.58], [6.58, 9.33, 9.4], [1.04, 2.82, 10.22], [3.51, 2.32, 0.12], [1.19, 8.72, 9.42], [9.48, 4.86, 3.2], [10.48, 9.35, 2.75], [11.37, 7.59, 0.42], [10.77, 7.15, 7.5], [5.11, 0.48, 9.64], [4.35, 0.59, 4.77], [10.18, 3.15, 0.78], [9.63, 1.73, 7.81], [0.09, 5.56, 5.18], [6.75, 4.0, 2.4], [3.8, 9.0, 5.75], [2.45, 1.73, 2.77], [9.31, 0.06, 5.53], [1.7, 6.48, 2.58], [1.43, 8.93, 4.07], [8.3, 8.94, 6.91]]}}, "density": {"method": "The volume that VASP's r²SCAN+rVV10 gave after the learned potential's quench.", "known_error": "It was 4% from the measured density (root mean square) in 45 oxide glasses and dense films.", "g_per_cm3": 2.16}, "thermal_conductivity": {"method": "Calculated by the harmonic theory of Allen and Feldman, in r²SCAN+rVV10 without spin, by our plane-wave PAW DFT code. That relaxed the cell's atoms again at its volume, to 0.003 eV/Å, and found its force constants by perturbation theory, at 500 eV and Γ. They were interpolated to 4×4×4 wavevectors, with the long-ranged forces of the Born charges. A mode's diffusivity sums its couplings to the others by the heat flux, and we gave that sum's delta function a Gaussian's standard deviation of 1.5 meV, which is four spacings of the lower half of the modes. The modes have Bose–Einstein statistics, and the structure is frozen at every temperature. Anharmonicity, the long free paths of sound waves, any electrons' heat and a film's interfaces are left out.", "known_error": "It usually reads low, and it failed its check on films. For about 55 bulk oxide glasses at room temperature, it gave a median 0.8 of the measured value, and 0.65 to 1.1 for eight in ten. About a quarter of those were measured as diffusivities, which we multiplied by our own heat capacities. For 19 oxide and nitride films the median was 0.8 too, but that range was 0.5 to 1.6, and it predicted the changes between one laboratory's films no better than assuming none. In–Zn and In–Ga–Zn oxides read 0.45 to 0.75, and no oxide of Hf or Zr could be checked. Other temperatures are nearly unchecked, and the cold values can be much lower still, as Si₃N₄'s was at 100 K.", "at_300_k_w_per_m_k": 0.891, "along_x_y_and_z_at_300_k_w_per_m_k": [0.971, 0.757, 0.946], "by_temperature_w_per_m_k": {"100 K": 0.449, "150 K": 0.62, "200 K": 0.74, "250 K": 0.826, "300 K": 0.891, "400 K": 0.982, "500 K": 1.04, "600 K": 1.08}}, "dielectric_response": {"method": "Perturbation theory in r²SCAN+rVV10 by our DFT code, on a shifted 2×2×2 mesh, with the ions' part from the harmonic modes at Γ. One soft mode can dominate that part in a cell.", "known_error": "These weren't themselves checked against measurements. In 356 oxide cells both constants were a median 2% above those of a method in VASP, whose static constant erred by about 25% against measured oxides. That one was 1.6 to 1.8 times too high for five of nine films with much La or Zr, and only 0.4 to 0.6 of the four highest measured constants, those of Nb₂O₅, SrTa₂O₆, LaLuO₃ and a bismuth borate.", "electronic_dielectric_constant": 2.1, "static_dielectric_constant": 3.74, "mean_born_charges_e": {"Al": 2.56, "O": -1.58, "P": 3.44, "Si": 3.19}}, "run_times": ["r²SCAN+rVV10 relaxation, perturbation theory with a field and Allen–Feldman sums in our DFT code (99 atoms): 370 s on 16 vCPUs (AMD EPYC)."]}